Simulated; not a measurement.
{"formula": "AmCm3(PO4)4", "space_group": "Cm", "property": "relaxed structure and formation energy", "method": {"name": "r²SCAN", "program": "dft", "known_error": "On compounds of Pa to Cm in our tests, with or without rVV10, it missed over 50 measured formation enthalpies by 0.07 to 0.08 eV per atom and 147 volumes by 2.2% on average."}, "notes": ["DFT took every step of the relaxation. No distortion of lower symmetry was looked for, except any that an order of spins or orbitals brings, so the crystal may be unstable against one.", "The values with spin–orbit coupling rest on a further run, with no atom moved and the spins started along c. All the others leave it out. With Pa to Cm we haven't tested the coupling's effect on the formation energy against measurement, and it can differ much between functionals and between programs.", "The hull is built from a list of measured and predicted phases of these elements, in the same method. Most of those were relaxed by a learned potential and then loosely by DFT, which in a few left the potential's cell as it was.", "In our tests the cohesive energies of Th to Cm missed by up to 1 eV per atom.", "The density takes Am's mass number as 243.", "The density takes Cm's mass number as 247.", "A label such as Cm1 counts that element's sites, in the structure's order.", "Our list of phases has no other structure of this formula, so none was compared.", "Nearly all the compounds of Am and Cm from which the hull is built are copies of like elements' compounds, so a missing competing phase is likelier than usual.", "A partly filled 5f shell has several states in r²SCAN, and a calculation can end in one that is up to 0.1 eV per atom above the lowest, with another gap and another ranking of the magnetic orders. In our tests against measurement, r²SCAN bound trivalent americium too weakly, by about 0.8 eV for each Am atom, and tetravalent by 0.4. So it can make americium divalent where it really isn't.", "The moments on americium are the spins alone, without the orbital moment. In trivalent americium, the usual kind, the orbital moment cancels the spin, so americium may really have no moment.", "Its band edges weren't searched for again with spin–orbit coupling, so its gap with that may be too wide. Its two gaps alone don't show whether spin–orbit coupling has inverted the bands.", "With spin–orbit coupling a gap in r²SCAN is usually too narrow, unless the bands are inverted, so it needn't be nearer the real one than the gap without.", "r²SCAN can choose the wrong magnetic order, or give one to a crystal that really has none."], "caution": "Some of these results are doubtful; see the notes after them.", "values": {"formation_energy_eV_per_atom": -3.103, "energy_above_hull_meV_per_atom": 14, "cohesive_energy_eV_per_atom": 6.13, "band_gap_eV": 0.74, "density_g_per_cm3": 7.27, "volume_Å3_per_atom": 12.98, "magnetic_order": "ferrimagnetic", "kind_of_order_is_decided_in_this_method": true, "net_moment_μB_per_formula_unit": 0.0, "formation_energy_with_spin_orbit_eV_per_atom": -3.097, "band_gap_with_spin_orbit_eV": 0.49, "dimensions_of_bonding": 3, "is_polar": true, "nearest_neighbours_Å": {"P–O": 1.54, "Am–O": 2.4, "Cm–O": 2.4}, "neighbours": {"Am": "8 O at 2.40 to 2.48 Å [distorted AmO₈ triangular dodecahedron]", "Cm1, Cm2 and Cm3": "8 O at 2.40 to 2.47 Å [distorted CmO₈ triangular dodecahedron]", "P1, P2, P3 and P4": "4 O at 1.54 Å", "O1, O6, O7, O8, O10 and O11": "1 P at 1.54 Å, 1 Am at 2.40 to 2.48 Å and 1 Cm at 2.40 to 2.47 Å", "O2, O3, O4, O5, O9 and O12": "1 P at 1.54 Å and 2 Cm at 2.40 to 2.47 Å"}, "shortest_distances_of_other_pairs_Å": {"Cm–Cm": 3.86, "Am–Cm": 3.87}, "lowest_mixture_of_other_formulas": [{"formula": "CmPO4", "space_group": "P2_1/c", "share_of_atoms": 0.75, "formation_energy_eV_per_atom": -3.157, "structure_is_by_analogy": true}, {"formula": "AmPO4", "space_group": "P2_1/c", "share_of_atoms": 0.25, "formation_energy_eV_per_atom": -2.998, "structure_is_by_analogy": true}], "energy_above_that_mixture_meV_per_atom": 14}, "structure": {"cell": {"a": 9.417, "b": 7.084, "c": 9.418, "beta": 97.54}, "sites": [["Am", "2a", 0.0004, 0, 0.0003], ["Cm", "2a", 0.1253, 0, 0.6253], ["Cm", "2a", 0.5001, 0, 0.5003], ["Cm", "2a", 0.6253, 0, 0.1254], ["P", "2a", 0.2505, 0, 0.2506], ["P", "2a", 0.3758, 0, 0.8749], ["P", "2a", 0.7499, 0, 0.7499], ["P", "2a", 0.8748, 0, 0.3757], ["O", "2a", 0.2133, 0, 0.8835], ["O", "2a", 0.2411, 0, 0.413], ["O", "2a", 0.3849, 0, 0.7124], ["O", "2a", 0.4129, 0, 0.2413], ["O", "2a", 0.7123, 0, 0.3849], ["O", "2a", 0.7408, 0, 0.9124], ["O", "2a", 0.8834, 0, 0.2132], ["O", "2a", 0.9124, 0, 0.7408], ["O", "4b", 0.1733, 0.3283, 0.6733], ["O", "4b", 0.1738, 0.1715, 0.1739], ["O", "4b", 0.4524, 0.1712, 0.9519], ["O", "4b", 0.4516, 0.3284, 0.4522]], "relaxed_in": "r²SCAN", "before_relaxation": {"source": "a guess, made by putting other elements into another crystal's structure, with its cell estimated from like compounds, by learned potentials and a fit to DFT's volumes", "space_group": "Cm", "cell": {"a": 9.524, "b": 7.179, "c": 9.524, "beta": 97.83}, "sites": [["Am", "2a", 0, 0, 0], ["Cm", "2a", 0.125, 0, 0.624], ["Cm", "2a", 0.5003, 0, 0.5003], ["Cm", "2a", 0.6253, 0, 0.1262], ["P", "2a", 0.2521, 0, 0.2518], ["P", "2a", 0.376, 0, 0.8734], ["P", "2a", 0.7482, 0, 0.7484], ["P", "2a", 0.8742, 0, 0.3769], ["O", "2a", 0.2115, 0, 0.88], ["O", "2a", 0.2439, 0, 0.4163], ["O", "2a", 0.3839, 0, 0.709], ["O", "2a", 0.4168, 0, 0.2438], ["O", "2a", 0.7097, 0, 0.3847], ["O", "2a", 0.7388, 0, 0.9128], ["O", "2a", 0.8808, 0, 0.2122], ["O", "2a", 0.9124, 0, 0.7393], ["O", "4b", 0.17, 0.3272, 0.6701], ["O", "4b", 0.1747, 0.1735, 0.1743], ["O", "4b", 0.4541, 0.1712, 0.9532], ["O", "4b", 0.4535, 0.3277, 0.4543]]}}, "notes_on_the_results": {"notes": ["Through its 8 O, Am shares edges with 4 Cm and 2 P, and corners with 4 P. Through its 8 O, Cm1 shares edges with 1 Am, 3 Cm and 2 P, and corners with 4 P. Through its 8 O, Cm2 shares edges with 4 Cm and 2 P, and corners with 4 P. Through its 8 O, Cm3 shares edges with 3 Am, 1 Cm and 2 P, and corners with 4 P. Through their 4 O, P1 and P3 each share edges with 1 Am and 1 Cm, and corners with 4 Cm. Through its 4 O, P2 shares edges with 2 Cm, and corners with 3 Am and 1 Cm. Through its 4 O, P4 shares edges with 2 Cm, and corners with 1 Am and 3 Cm.", "The formation energy is relative to distorted double hcp Am (antiferromagnetic in r²SCAN, unlike the real metal), antiferromagnetic distorted double hcp Cm, black P (measured enthalpies usually start from red P or else from white P, which lies higher) and O₂ molecules.", "The relaxed crystal is itself among the listed phases, one built by analogy with a form of Gd₃TbP₄O₁₆.", "Americium and curium have no stable isotopes, so this crystal is radioactive.", "Its opposed Am and Cm moments are equal, as in an antiferromagnet, and it counts as ferrimagnetic only because the cell that was calculated lacks the symmetry that relates their sites in the structure that is given.", "In its magnetic order, a distortion shifts atoms by up to 0.02 Å, which is averaged out in the structure that is given.", "Whether the band gap is direct is left open, since the calculated cell, of 48 atoms, is nearly 4 copies of a smaller one, whose bands it folds together. r²SCAN puts the filled 5f levels of americium too high and the empty ones too low, so the real gap may be much wider than r²SCAN's, as it was by 1.5 to 2 eV in our tests of three dioxides."]}, "run_times": {"relaxation_and_ground_state": ["r²SCAN single point (24 atoms, 30 k-points, spin-polarised): 3.2 min on 4 vCPUs (Intel Xeon).", "r²SCAN single point, 44 runs (spin-polarised): from 29 s (24 atoms, 48 k-points, light settings) to 14 min (48 atoms, 64 k-points) on 16 vCPUs (Intel Xeon), summing to 85 min.", "r²SCAN relaxation, 5 runs (spin-polarised): from 7.5 min (48 atoms, 36 k-points, 6 steps) to 32 min (48 atoms, 45 k-points, 7 steps) on 16 vCPUs (Intel Xeon), summing to 70 min.", "r²SCAN single point with band energies, 3 runs (48 atoms, spin-polarised): from 13 min (36 k-points, bands at 17 k-points) to 36 min (64 k-points, bands at 169 k-points) on 16 vCPUs (Intel Xeon), summing to 75 min.", "r²SCAN+SOC single point with band energies (48 atoms, 36 k-points, bands at 17 k-points): 2.5 h on 16 vCPUs (Intel Xeon).", "Together these used 101 vCPU-hours."]}}